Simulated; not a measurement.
{"formula": "La2Au6Ge3", "space_group": "P-62m", "property": "phonon-limited electrical resistivity", "method": {"name": "An attempt at harmonic phonons and their coupling to the electrons by linear response in PBEsol, with spin–orbit coupling", "program": "dft", "known_error": "In our tests on 16 heavy metals it gave 0.6 to 1.3 times the measured resistivities, and typically 0.85 times."}, "notes": ["The second relaxation has no spin–orbit coupling.", "It's in PBEsol since we don't run r²SCAN's linear response with spin–orbit coupling."], "structure": {"cell": {"a": 7.796, "c": 4.483}, "sites": [["La", "2c", "1/3", "2/3", 0], ["Au", "3f", 0.2078, 0, 0], ["Au", "3g", 0.6767, 0, 0.5], ["Ge", "3g", 0.3527, 0, 0.5]], "relaxed_in": "r²SCAN", "starting_structure": "a calculated one from the Alexandria database"}, "values": {"resistivity_300K_microohm_cm": null}, "ground_state": {"method": "r²SCAN", "program": "dft", "energy_above_hull_meV_per_atom": 18, "magnetic_order": "none"}, "notes_on_the_results": {"notes": ["No value is given. In PBEsol it has an imaginary harmonic phonon, of 1.3i meV at q = (0.5, 0, 0) in the reciprocal axes of the cell that is given, which is small enough to be an error of the meshes or the functional. In that phonon, Au has 85% of the atoms' mean square displacement and La 14%. That displacement is 100% in the plane of a and b. Of the mean square motion between Au and its nearest neighbours (Ge), 1% is along the bonds and the rest across them. The interpolated phonons have a larger imaginary one, of 2.4i meV, which may be a real instability or the interpolation's fault. There were 2 runs, in which the phonons' mesh, the k-points and the Fermi surface's mesh stood for supercells of the following widths. At 13, 40 and 106 Å, a calculated phonon was imaginary, at 1.3i meV. At 15, 31 and 93 Å, the same happened. No larger mesh was tried, by our limits on a calculation's memory and time. For the linear response, the crystal was first relaxed again in PBEsol, where its volume is 3.4% smaller."]}, "run_times": {"this_property": ["PBEsol single point, 2 runs (11 atoms): 6 s (45 k-points) and 24 s (539 k-points) on 4 vCPUs (Intel Xeon).", "PBEsol relaxation (11 atoms, 225 k-points, 7 steps): 33 s on 4 vCPUs (Intel Xeon).", "PBEsol+SOC DFPT electron–phonon coupling with its ground state, Boltzmann resistivity and Eliashberg equations, completed despite an imaginary phonon, 2 runs (11 atoms): 47 min (128 k-points, 16-point q-mesh, 3,456-point fine k- and q-mesh) and 58 min (324 k-points, 12-point q-mesh, 6,144-point fine k- and q-mesh) on 60 vCPUs (Intel Xeon).", "Together these used 105 vCPU-hours."]}}